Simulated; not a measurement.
{"formula": "Rb2NaI3", "space_group": "Immm", "property": "band gap", "method": {"name": "HSE06, without phonons or spin–orbit coupling, but for the values that name the coupling", "program": "dft"}, "notes": ["The change that spin–orbit coupling makes to the gap is from HSE06 made self-consistent with it."], "structure": {"cell": {"a": 4.866, "b": 7.101, "c": 15.023}, "sites": [["Rb", "4i", 0, 0, 0.3272], ["Na", "2a", 0, 0, 0], ["I", "2d", 0.5, 0, 0.5], ["I", "4j", 0.5, 0, 0.1453]], "relaxed_in": "r²SCAN+rVV10", "starting_structure": "a calculated one from the Alexandria database"}, "values": {"band_gap_eV": 4.63, "gap_type": "direct", "valence_top_at": "Γ", "conduction_bottom_at": "Γ", "least_direct_gap_eV": 4.63, "band_gap_with_spin_orbit_eV": 4.31, "least_direct_gap_with_spin_orbit_eV": 4.31}, "ground_state": {"method": "r²SCAN+rVV10", "program": "dft", "energy_above_hull_meV_per_atom": 28, "band_gap_eV": 4.18, "band_gap_with_spin_orbit_eV": 3.9, "magnetic_order": "none"}, "notes_on_the_results": {"on_the_method": {"known_error": "In our tests on ten ionic halides to which it gave 4 to 6 eV, HSE06 was 1.1 to 2.6 eV narrower than the measured band gap."}}, "run_times": {"this_property": ["HSE06 single point with band energies (6 atoms, 32 k-points, bands at 3 k-points): 9 s on 16 vCPUs (Intel Xeon).", "HSE06 single point (6 atoms, 16 k-points): 8 s on 16 vCPUs (Intel Xeon).", "HSE06+SOC single point (6 atoms, 16 k-points): 67 s on 16 vCPUs (Intel Xeon).", "Together these used 22 vCPU-minutes."]}}